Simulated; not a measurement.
{"formula": "Hf2RuZn", "space_group": "P4/mmm", "property": "relaxed structure and formation energy", "method": {"name": "r²SCAN", "program": "dft", "known_error": "On alloys and other crystals with few anions or none in our tests, it missed measured formation enthalpies by 0.05 eV per atom and volumes by 1.5% on average. Its competing phases and elements may have used any of our builds. Put on one zero, their energies agreed within 0.13 meV per atom in nine of ten, but about one magnetic run in fifty ended in another state."}, "notes": ["A learned potential took the relaxation's first steps, and DFT finished it. No distortion of lower symmetry was looked for, except any that an order of spins or orbitals brings, so the crystal may be unstable against one.", "The values with spin–orbit coupling rest on a further run, with no atom moved. All the others leave it out.", "The hull is built from a list of measured and predicted phases of these elements, in the same method. Most of those were relaxed by a learned potential and then loosely by DFT, which in a few left the potential's cell as it was.", "In our tests the cohesive energies of 22 transition metals missed by 0.4 eV per atom on average, and a compound carries its elements' errors in proportion.", "The states at the Fermi level are averaged over about 0.1 eV.", "The formation energy is relative to hcp Hf, hcp Ru and hcp Zn."], "values": {"formation_energy_eV_per_atom": -0.491, "energy_above_hull_meV_per_atom": 64, "cohesive_energy_eV_per_atom": 5.61, "band_gap_eV": 0.0, "states_at_fermi_level_per_eV_per_atom": 0.28, "unenhanced_sommerfeld_coefficient_mJ_per_K2_per_mol_of_atoms": 0.66, "density_g_per_cm3": 12.53, "volume_Å3_per_atom": 17.34, "magnetic_order": "none", "formation_energy_with_spin_orbit_eV_per_atom": -0.497, "band_gap_with_spin_orbit_eV": 0.0, "states_at_fermi_level_with_spin_orbit_per_eV_per_atom": 0.29, "dimensions_of_bonding": 3, "is_polar": false, "nearest_neighbours_Å": {"Hf–Ru": 2.82, "Hf–Zn": 2.82}, "neighbours": {"Hf": "4 Ru at 2.82 Å, 4 Zn at 2.82 Å and 6 Hf (2 at 3.22 and 4 at 3.28 Å)", "Ru": "8 Hf at 2.82 Å, 2 Ru at 3.22 Å and 4 Zn at 3.28 Å", "Zn": "8 Hf at 2.82 Å, 2 Zn at 3.22 Å and 4 Ru at 3.28 Å"}, "lowest_mixture_of_other_formulas": [{"formula": "HfRu", "space_group": "Pm-3m", "share_of_atoms": 0.5, "formation_energy_eV_per_atom": -0.864, "structure_is_from": "the Materials Project"}, {"formula": "Hf6Zn7", "space_group": "R-3m", "share_of_atoms": 0.406, "formation_energy_eV_per_atom": -0.256, "structure_is_from": "OQMD"}, {"formula": "Hf2Zn", "space_group": "I4/mmm", "share_of_atoms": 0.094, "formation_energy_eV_per_atom": -0.202, "structure_is_from": "the Materials Project"}], "energy_above_that_mixture_meV_per_atom": 64}, "structure": {"cell": {"a": 4.642, "c": 3.22}, "sites": [["Hf", "2e", 0, 0.5, 0.5], ["Ru", "1a", 0, 0, 0], ["Zn", "1c", 0.5, 0.5, 0]], "relaxed_in": "r²SCAN", "before_relaxation": {"source": "a calculated one from the Alexandria database", "space_group": "P4/mmm", "cell": {"a": 4.674, "c": 3.222}, "sites": [["Hf", "2e", 0, 0.5, 0.5], ["Ru", "1a", 0, 0, 0], ["Zn", "1c", 0.5, 0.5, 0]]}}, "notes_on_the_results": {"notes": ["Another structure of this formula, one built by analogy with a form of Hf₂TcZn, in space group Fm-3m, lies 61 meV per atom above the crystal.", "No lower state came from starting with parallel or opposed spins.", "Its electrons could fill whole bands, but these overlap the next by at least 1.20 eV."]}, "run_times": {"relaxation_and_ground_state": ["The learned potential PET-MAD, first guess at the structure, which DFT may not use (4 atoms): 14 s on 4 vCPUs (AMD EPYC).", "r²SCAN single point, 11 runs: from 7 s (4 atoms, 448 k-points, light settings) to 34 s (8 atoms, 256 k-points, spin-polarised, light settings) on 4 vCPUs (Intel Xeon), summing to 3.2 min.", "r²SCAN relaxation (4 atoms, 512 k-points, 6 steps): 19 s on 4 vCPUs (Intel Xeon).", "r²SCAN relaxation (4 atoms, 2,940 k-points, 4 steps): 13 s on 16 vCPUs (Intel Xeon).", "r²SCAN single point with band energies (4 atoms, 600 k-points, bands at 282 k-points): 18 s on 4 vCPUs (Intel Xeon).", "r²SCAN single point with density of states (4 atoms, 2,000 k-points): 28 s on 4 vCPUs (Intel Xeon).", "r²SCAN+SOC single point with density of states (4 atoms, 2,000 k-points): 22 s on 16 vCPUs (Intel Xeon).", "Together these used 27 vCPU-minutes."]}}